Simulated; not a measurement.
{"formula": "Y3Ru2Al9", "space_group": "Immm", "property": "optical response and colour of a metal", "method": {"name": "r²SCAN", "program": "dft", "known_error": "In our tests on 21 metals, its reflectance near 633 nm missed the measured one by 4 percentage points in the median, but by 19 to 28 in copper, TiN and AuAl₂, and in an earlier test by 38 in VN."}, "notes": ["The spectrum is that of independent particles, without local fields or spin–orbit coupling. The free electrons' damping isn't calculated, but taken as 0.1 eV. The transitions between bands are smeared by 0.1 eV, and their lifetimes, which would smooth peaks and dips, are left out.", "A reflectance is a flat surface's at normal incidence, and the colour is that of its mirror reflection in daylight. They and ε are means over polarisations. The film is free-standing and has that mean ε, and the sunlight is AM1.5G. The sphere is far smaller than the wavelength, and a value for a range is a mean over photon energy.", "The lowest plasmon is taken as the first energy at which ε₁ rises through zero with an ε₂ under 2, or under 5 if that zero is sharp. The strongest peak of energy loss can lie far higher. Over 8 eV ε₁ often grazes zero, so the plasmon can be many eV wide, and another zero could have counted. Its energy hasn't been tested against measurement."], "values": {"unscreened_plasma_energy_of_free_electrons_eV": 2.42, "least_unscreened_plasma_energy_over_polarisations_eV": 2.11, "polarisation_of_plasmon_and_onset": "along a", "lowest_plasmon_eV": 15.64, "interband_onset_eV": null, "reflectance_percent": {"450 nm": 50, "550 nm": 55, "633 nm": 53, "650 nm": 54}, "permittivity_at_633_nm": {"ε1": 3.3, "ε2": 21}, "interband_ε2": {"0.5 eV": 53, "0.75 eV": 34, "1 eV": 37, "1.25 eV": 29, "1.5 eV": 28, "2 eV": 21, "3 eV": 14, "5 eV": 10}, "colour_CIELAB": {"L*": 78, "a*": -2, "b*": 4, "C*": 5}, "sunlight_absorbed_by_an_opaque_piece_percent": 45, "daylight_through_a_10_nm_film_percent": 21, "width_of_hyperbolic_range_eV": 0.0, "absorption_of_a_small_sphere_in_water_um2_per_um3": {"400 to 700 nm": 14, "700 to 1350 nm": 4.4}, "mean_interband_ε2_from_800_to_2500_nm": 33}, "structure": {"cell": {"a": 4.309, "b": 9.543, "c": 12.427}, "sites": [["Y", "2a", 0, 0, 0], ["Y", "4i", 0, 0, 0.2978], ["Ru", "4h", 0, 0.1733, 0.5], ["Al", "2d", 0.5, 0, 0.5], ["Al", "8l", 0, 0.2837, 0.1254], ["Al", "8l", 0, 0.3599, 0.3504]], "relaxed_in": "r²SCAN", "starting_structure": "a calculated one from the Alexandria database"}, "ground_state": {"method": "r²SCAN", "program": "dft", "energy_above_hull_meV_per_atom": 62, "magnetic_order": "none"}, "notes_on_the_results": {"notes": ["The free electrons' plasma energy is 2.42 eV (2.8 along a, 2.1 along b and 2.3 along c). The plasmon is given for light polarised along a, where the crystal conducts best. That polarisation's ε₁ first rises through zero at 0.61 eV, but with an ε₂ of 49 that is too damped to count as a plasmon. The lowest zero that is sharp, or has little loss, is the plasmon at 15.64 eV.", "For light polarised along a, the ε₂ of the transitions between bands is already over 1 at 0.3 eV, the lowest energy that is looked at, so no onset is given. A clear window, in which it stays under 1 just above the plasmon, is looked for only where the plasmon lies under 5 eV.", "At 633 nm, by axis, ε is −2.5 + 18i along a, 9.1 + 22i along b and 3.5 + 24i along c. Depending on the polarisation, it reflects 55% along a, 51% along b and 55% along c, a contrast of 4 points.", "The absorption of a small sphere of it in water has no strong, clear peak between 0.5 and 5 eV, but rises to 53 μm² per μm³ by 5 eV. The sphere's plasmon needs ε₁ near −3.5 and a small ε₂.", "From 2.20 eV to 3.82 eV, ε₁ is negative for one polarisation and positive for another, and that is the widest of several such stretches. But to count as hyperbolic it has to be larger in size than ε₂ in both, and no such range is 0.05 eV wide. Within that stretch it comes nearest at 2.83 eV, where ε is 2.2 + 15i along a, −2.3 + 15i along b and 0.23 + 14i along c."]}, "run_times": {"this_property": ["r²SCAN single point with independent-particle optics (14 atoms, 288 k-points, 144-point k-mesh for the optics, 147 bands, k·p interpolation between the k-points): 86 s on 4 vCPUs (Intel Xeon)."]}}